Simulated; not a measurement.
{"formula": "Ca3SiO", "space_group": "Imma", "property": "Seebeck coefficient against doping and temperature", "of": {"carriers": "holes"}, "method": {"name": "Boltzmann equation at a constant relaxation time, on r²SCAN's bands with spin–orbit coupling", "program": "The DFT code and BoltzTraP2 26.3.1", "known_error": "In our tests on 18 doped crystals with gaps under 1 eV in r²SCAN, it missed 76 measured coefficients by 24 μV/K in the median, and nine in ten by under 100."}, "notes": ["BoltzTraP2 interpolated the bands from 267 k-points that symmetry leaves distinct, and misses further points near the edges by about 2 meV.", "Each mass is that of one parabolic band with as many holes and the same conductivity or Seebeck coefficient. Those are of the holes alone, and count the undoped crystal's own among them.", "The values without an axis are for grains of all orientations side by side.", "While one sign of carrier conducts, the coefficient depends on how the relaxation time changes with energy, and not on its length. The second set of values has scattering in proportion to the density of states, which in doped crystals missed measurements by more, nearly always falling short, and sometimes had the wrong sign.", "The highest power factor is sought among the dopings of 10¹⁷ to 10²¹ per cm³ that give the coefficient the carriers' own sign, and leave the Fermi level within 0.5 eV of the gap.", "Doping only moves the Fermi level in the static crystal's bands, which is crude at 10²¹ per cm³. Phonon drag and polarons are left out, and whether the crystal can be so doped or so heated isn't calculated.", "The remaining notes are on the crystal's structure and ground state.", "A measured crystal that otherwise matches it is reported with a distortion to a lower symmetry, which the calculated one lacks."], "caution": "Some of these results are doubtful; see the notes after them.", "structure": {"cell": {"a": 6.637, "b": 9.388, "c": 6.66}, "sites": [["Ca", "4e", 0, 0.25, 0.0368], ["Ca", "8g", 0.25, 0.5185, 0.25], ["Si", "4e", 0, 0.25, 0.5011], ["O", "4a", 0, 0, 0]], "relaxed_in": "r²SCAN", "starting_structure": "a calculated one from the Materials Project"}, "values": {"net_doping_per_cm3": [1e+18, 1e+19, 1e+20, 1e+21], "seebeck_coefficient_microvolt_per_K": {"300 K": [382, 203, 70, 24], "600 K": [208, 290, 131, 48], "900 K": [73, 226, 181, 73]}, "seebeck_coefficient_with_scattering_by_density_of_states_microvolt_per_K": {"300 K": [278, 125, 27, -7], "600 K": [116, 204, 64, -11], "900 K": [10, 131, 98, -8]}, "seebeck_coefficient_by_axis_microvolt_per_K": {"a": {"300 K": [382, 205, 72, 25], "600 K": [187, 293, 134, 50], "900 K": [55, 218, 184, 75]}, "b": {"300 K": [375, 195, 67, 23], "600 K": [231, 285, 128, 47], "900 K": [95, 234, 178, 72]}, "c": {"300 K": [391, 210, 70, 23], "600 K": [203, 294, 132, 47], "900 K": [68, 224, 181, 71]}}, "conductivity_over_relaxation_time_1e18_per_ohm_m_s": {"300 K": [0.16, 1.6, 14, 72], "600 K": [0.31, 1.5, 13, 70], "900 K": [1.3, 1.8, 11, 65]}, "conductivity_over_relaxation_time_by_axis_1e18_per_ohm_m_s": {"a": {"300 K": [0.15, 1.4, 13, 71], "600 K": [0.29, 1.4, 12, 69], "900 K": [1.3, 1.7, 11, 64]}, "b": {"300 K": [0.19, 1.9, 15, 74], "600 K": [0.33, 1.6, 14, 72], "900 K": [1.4, 1.9, 12, 67]}, "c": {"300 K": [0.15, 1.5, 14, 70], "600 K": [0.3, 1.4, 13, 68], "900 K": [1.3, 1.8, 11, 64]}}, "undoped_seebeck_coefficient_microvolt_per_K": {"300 K": -39, "600 K": 31, "900 K": 47}, "undoped_seebeck_coefficient_with_scattering_by_density_of_states_microvolt_per_K": {"300 K": -72, "600 K": -30, "900 K": -8}, "undoped_seebeck_coefficient_by_axis_microvolt_per_K": {"a": {"300 K": -91, "600 K": 2, "900 K": 28}, "b": {"300 K": 37, "600 K": 66, "900 K": 70}, "c": {"300 K": -71, "600 K": 22, "900 K": 41}}, "undoped_conductivity_over_relaxation_time_1e18_per_ohm_m_s": {"300 K": 0.0048, "600 K": 0.27, "900 K": 1.3}, "undoped_conductivity_over_relaxation_time_by_axis_1e18_per_ohm_m_s": {"a": {"300 K": 0.0047, "600 K": 0.26, "900 K": 1.3}, "b": {"300 K": 0.0051, "600 K": 0.28, "900 K": 1.3}, "c": {"300 K": 0.0046, "600 K": 0.27, "900 K": 1.3}}, "undoped_carriers_of_each_sign_per_cm3": {"300 K": 1.3e+16, "600 K": 9.3e+17, "900 K": 5.6e+18}, "fermi_level_below_the_valence_band_top_eV": {"300 K": [-0.03, 0.04, 0.17, 0.48], "600 K": [-0.12, -0.02, 0.15, 0.47], "900 K": [-0.14, -0.09, 0.11, 0.44]}, "conductivity_mass_in_electron_masses": {"300 K": [0.17, 0.17, 0.2, 0.39], "600 K": [0.19, 0.19, 0.22, 0.4], "900 K": [0.23, 0.23, 0.25, 0.43]}, "seebeck_mass_in_electron_masses": {"300 K": [0.42, 0.46, 0.52, 0.78], "600 K": [0.49, 0.5, 0.55, 0.81], "900 K": [0.55, 0.55, 0.59, 0.84]}, "highest_power_factor_over_relaxation_time_1e10_W_per_m_K2_s": {"300 K": 8.0, "600 K": 22, "900 K": 39}, "doping_at_that_power_factor_per_cm3": {"300 K": 3e+19, "600 K": 9e+19, "900 K": 2e+20}, "seebeck_coefficient_at_that_power_factor_microvolt_per_K": {"300 K": 123, "600 K": 136, "900 K": 131}, "gap_of_these_bands_eV": 0.3}, "ground_state": {"method": "r²SCAN", "program": "dft", "energy_above_hull_meV_per_atom": 0, "magnetic_order": "none"}, "notes_on_the_results": {"notes": ["The undoped crystal's own electrons and holes change the coefficient by 10 μV/K or more up to 10¹⁸ per cm³ at 600 K and up to 10¹⁹ at 900 K, and the second set's often at heavier doping and lower temperature too. Those values hang on the gap, and on giving electrons and holes the same relaxation time. r²SCAN usually makes a gap too narrow. HSE06 gives these bands a gap of 0.58 eV.", "The bands have a gap of 0.30 eV, against a gap of 0.30 eV without spin–orbit coupling.", "Within 0.3 eV of their top, the valence bands have maxima at Γ (one valley, shared by 2 bands) and at Γ (one valley, 0.05 eV lower).", "The undoped values hang on the gap, and the coefficient above all on the assumption that electrons and holes have the same relaxation time. At 600 and 900 K the two sets disagree even in its sign, so the bands alone don't settle it. At 300 K they hold only for a perfect crystal, since a real one's defects can outnumber so few carriers.", "The remaining notes are on the crystal's structure and ground state.", "In r²SCAN, a gap as narrow as this crystal's is often half the real one, or less."]}, "run_times": {"this_property": ["r²SCAN+SOC single point with band energies, 4 runs (10 atoms, 108 k-points): from 20 s (bands at 38 k-points) to 35 s (bands at 122 k-points) on 16 vCPUs (AMD EPYC), summing to 1.9 min.", "BoltzTraP2, band interpolation and Boltzmann transport (10 atoms, 11 bands, 267 irreducible k-points): 11 s on 4 vCPUs (Intel Xeon).", "BoltzTraP2, band interpolation and search for valleys (10 atoms, 11 bands, 267 irreducible k-points): 9 s on 4 vCPUs (Intel Xeon).", "Together these used 33 vCPU-minutes."]}}